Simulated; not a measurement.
{"formula": "NbMnNiPt", "space_group": "Pmmm", "property": "magnetic moments under pressure", "method": {"name": "r²SCAN, from cells of slightly less and more volume with the shape and atoms relaxed, at 0 K", "program": "dft", "known_error": "In our tests of r²SCAN on three strongly magnetic metals, the net moment's fall with pressure was within 12% of the measured one in two of them, but three times too small in YFe₂, and in 29 crystals whose d ln m/d ln V was 1 or more, another meta-GGA found no magnetic order in half, and typically differed by a factor of two in the rest."}, "notes": ["The values leave out spin–orbit coupling.", "The remaining notes are on the crystal's structure and ground state.", "r²SCAN can give a metal moments that are too large, or that the real one lacks, and can choose the wrong order."], "values": {"log_moment_slope_with_log_volume": 1.37, "hydrostatic_bulk_modulus_GPa": 190}, "structure": {"cell": {"a": 3.71, "b": 3.846, "c": 3.913}, "sites": [["Nb", "1a", 0, 0, 0], ["Mn", "1f", 0.5, 0.5, 0], ["Ni", "1d", 0.5, 0, 0.5], ["Pt", "1g", 0, 0.5, 0.5]], "relaxed_in": "r²SCAN", "starting_structure": "a calculated one from the Alexandria database"}, "ground_state": {"method": "r²SCAN", "program": "dft", "energy_above_hull_meV_per_atom": 95, "magnetic_order": "ferrimagnetic"}, "notes_on_the_results": {"notes": ["With 2% less and more volume (steps of 0.02 in ln V), and the shape and atoms relaxed, in the same magnetic order, the pressure changes by +4.00 and −3.61 GPa, which is a bulk modulus of 190 GPa. Each 1% of volume changes a by 0.42%, b by 0.37% and c by 0.21%.", "The integral of the spin density's size, which is 1.16 μB per atom, changes by −2.75% when squeezed and by +2.73% when stretched, so d ln m/d ln V is 1.37. The net moment changes by −0.002 and +0.001 μB per formula unit."]}, "run_times": {"this_property": ["r²SCAN relaxation in a fixed cell, 6 runs (4 atoms, 3,744 k-points, spin-polarised, 1 step): 9 to 24 s each on 16 vCPUs, summing to 93 s."]}}